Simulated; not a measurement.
{"film": "amorphous InGaZnO₄", "defect": "an oxygen vacancy", "method": "Plane-wave PAW DFT in VASP 6.6.1, with the potentials In_d, Ga_d_GW, Zn, O and H, at 450 eV, in a periodic amorphous cell of about 72 metal atoms, made self-consistent at the one k-point (¼, ¼, ¼). Each run begins with a rough one in PBEsol, which in a charged cell gives a BRMIX warning, as it starts from neutral atoms. Every run is a single point at a structure that r²SCAN relaxed in our DFT code, in a cell that a learned potential had quenched. A defect's structure is a minimum from a search about one site. It needn't be the lowest there, nor its charge the stable one. The cell has one defect for about 100 O, and a uniform background cancels any charge. Its O are matched to the perfect film's by the least movement, which also names any vacant site, and a distance from the defect is from the nearest of that site and its H. The O K edge is the absorption of X-rays by one O's 1s electron, in the dipole approximation, as the mean of three polarisations. The cell is made self-consistent, without spin, with a whole 1s electron or half of one taken from that O and from the cell, in the meta-GGA r²SCAN or LAK. With that density held, the empty levels are found at four special k-points. A line's energy is its level, plus the cost in total energy of the whole hole in the same functional, plus one constant for each method, which puts crystalline ZnO's highest peak at 537.6 eV, the median of seven published spectra, which span 1.1 eV. Lines are Gaussians, 1 eV wide at half height, and there are no vibrations or excitations of a second electron. Everything is for 528 to 548 eV. The edge is where the cross-section first reaches 0.25 Mb, the mean energy is weighted by it, and a peak is a maximum that stands out by 3% of the highest. An initial-state shift is the depth of r²SCAN's 1s level with no hole, less the mean in the perfect cell. For that, the levels of the half of the atoms that lie furthest from the defect are aligned with the perfect cell's. The O is the hydroxyl's, or at a vacancy the one within 4 Å whose level the vacancy changes most, up or down. It's compared with the O at the same site of the perfect film. A film's spectrum would be the mean over all its O. The initial-state shifts aren't corrected for the charged defect's periodic images or background. In, Ga and Zn count as bonded to O within 2.65, 2.35 and 2.5 Å, and to H within 2.45, 2.2 and 2.25, and H to O within 1.3.", "film's_making": "The film is modelled by 8 cubic, periodic and stoichiometric cells of 168 atoms, with no surface and no hydrogen of their own. A learned potential cooled each from a melt, at 10 K/ps from 1,900 to 700 K, at no pressure. r²SCAN relaxed the cells to zero pressure, though a cube keeps a shear stress of about 1 GPa, and aged them: it put a vacancy (neutral, and +2) or a proton at each O, or a hydride beside each metal atom, relaxed, undid that and relaxed again, and kept any form that was over 0.04 eV lower with no O–O or metal–metal bond. A wider search can still find lower ones. A sputtered or ALD film isn't made so, and its structure may differ.", "known_errors": "At three sites in r²SCAN with a whole hole, a 3×3×3 mesh in place of the four k-points changed the cross-section by 1% on average, and moved the edge and peaks by at most 0.1 eV, though a faint peak can come or go. No larger cell was tried, and no second code has repeated a spectrum.", "lab_check": "Six measured peaks of crystalline β-Ga₂O₃, In₂O₃ and Mg(OH)₂ were compared with our nearest ones. On the scale that we had fixed beforehand, from the highest peaks of ZnO and MgO, r²SCAN's with a whole hole were 1.0 eV off on average, or 30% of the peaks' spacing, which misses our bar of 15%. That matched different peaks of MgO, so after seeing the spectra we set the scale here on ZnO alone. On it the miss is 0.5 eV (15%) with a whole hole in either functional, which is no fresh test. Half a hole does as well on the oxides, but gives no separate first peak in the hydroxide. The heights weren't checked, and we found no measured spectrum of a film like these or of a defect.", "series": "O K edges: oxygen vacancies in amorphous InGaZnO₄", "cell": {"name": "cell 3, site 109", "atoms_with_no_defect": "In24 Ga24 Zn24 O96", "side_Å": 12.92, "film's_density_g/cm³": 5.84}, "charge": "+2", "metals_about_the_vacant_site_in_the_perfect_film": "InZn3", "atoms_within_4_Å_of_the_defect_or_described_below,_by_their_numbers_in_this_cell,_xyz_in_Å": "the vacant site: 0.00 0.00 0.00; O 81: -1.39 -1.23 0.83; Zn 69: -1.11 -0.83 -1.70; In 21: -0.72 2.07 -0.22; O 88: 2.09 -0.98 0.19; Zn 70: 2.01 0.74 1.06; Zn 50: -0.27 -0.81 2.30; O 156: 0.38 1.67 -2.05; O 143: -2.07 0.81 -1.57; O 145: 0.96 2.43 1.00; O 124: -2.02 1.68 1.40; O 151: 1.23 0.15 2.77; Zn 63: -2.93 -0.13 1.45; Ga 37: 1.85 -2.76 0.58; O 97: -1.52 -2.70 -1.72; O 137: 3.28 1.02 -1.24; In 16: -1.45 -3.35 0.35; O 76: -0.37 -0.75 -3.62; O 73: 0.53 -3.70 -0.24; Ga 39: 2.16 1.77 -2.51", "O": "atom 81", "is": "the most changed O within 4 Å", "neighbours_(and_how_many_O_each_metal_has)": "Zn at 1.90 Å (3 O), Zn at 2.00 Å (4 O), In at 2.17 Å (5 O)", "from_the_defect_Å": 2.03, "in_the_perfect_film": "Zn at 1.90 Å (4 O), Zn at 1.93 Å (5 O), In at 2.05 Å (5 O)", "moved_from_there_Å": 0.95, "initial-state_shift_in_r²SCAN_eV": 0.54, "of_which_the_change_from_the_perfect_film_eV": 1.21, "absorption_in_the_perfect_film": {"cross-section_in_Mb_at_every_0.5_eV_from_528_eV": {"r²SCAN, whole hole": "0.00 0.00 0.00 0.00 0.01 0.04 0.10 0.21 0.40 0.61 0.77 0.83 0.83 0.87 0.85 0.72 0.71 0.80 0.79 0.68 0.58 0.53 0.52 0.52 0.49 0.44 0.40 0.41 0.46 0.49 0.45 0.39 0.36 0.37 0.40 0.42 0.44 0.48 0.47 0.43 0.42", "r²SCAN, half a hole": "0.00 0.00 0.00 0.01 0.03 0.07 0.14 0.26 0.41 0.58 0.69 0.73 0.83 0.96 0.88 0.82 0.89 0.96 0.93 0.87 0.79 0.70 0.65 0.62 0.57 0.50 0.47 0.54 0.60 0.57 0.50 0.45 0.43 0.45 0.46 0.49 0.54 0.54 0.50 0.47 0.47", "LAK, whole hole": "0.00 0.00 0.00 0.00 0.01 0.04 0.10 0.23 0.42 0.65 0.80 0.83 0.81 0.85 0.80 0.68 0.70 0.79 0.75 0.63 0.53 0.49 0.49 0.50 0.48 0.43 0.38 0.39 0.45 0.48 0.43 0.37 0.34 0.36 0.39 0.42 0.45 0.48 0.46 0.43 0.42"}, "peaks_in_eV_(and_Mb)": {"r²SCAN, whole hole": "534.7 (0.88), 536.7 (0.81), 542.4 (0.49), 546.6 (0.48)", "r²SCAN, half a hole": "534.5 (0.96), 536.6 (0.96), 542.0 (0.61), 546.2 (0.55)", "LAK, whole hole": "534.6 (0.85), 536.6 (0.80), 542.4 (0.48), 546.5 (0.48)"}, "edge_eV": {"r²SCAN, whole hole": 531.62, "r²SCAN, half a hole": 531.48, "LAK, whole hole": 531.57}, "mean_energy_eV": {"r²SCAN, whole hole": 538.72, "r²SCAN, half a hole": 538.88, "LAK, whole hole": 538.68}}, "absorption_with_the_defect": {"cross-section_in_Mb_at_every_0.5_eV_from_528_eV": {"r²SCAN, whole hole": "0.00 0.00 0.00 0.00 0.00 0.02 0.06 0.18 0.46 0.81 1.12 1.27 1.17 0.94 0.72 0.65 0.59 0.57 0.64 0.71 0.67 0.56 0.53 0.50 0.42 0.36 0.34 0.34 0.37 0.38 0.37 0.37 0.35 0.31 0.29 0.29 0.31 0.33 0.33 0.34 0.40", "r²SCAN, half a hole": "0.00 0.00 0.00 0.00 0.01 0.03 0.11 0.27 0.48 0.72 0.99 1.23 1.24 1.07 0.97 0.89 0.77 0.75 0.85 0.91 0.81 0.76 0.73 0.63 0.53 0.47 0.44 0.45 0.45 0.45 0.46 0.43 0.37 0.33 0.32 0.34 0.36 0.35 0.35 0.39 0.46", "LAK, whole hole": "0.00 0.00 0.00 0.00 0.00 0.02 0.07 0.23 0.54 0.89 1.15 1.23 1.10 0.87 0.68 0.61 0.56 0.57 0.63 0.69 0.63 0.53 0.50 0.48 0.41 0.35 0.33 0.33 0.36 0.37 0.36 0.36 0.34 0.30 0.28 0.29 0.31 0.33 0.33 0.35 0.40"}, "peaks_in_eV_(and_Mb)": {"r²SCAN, whole hole": "533.5 (1.27), 537.6 (0.71), 542.3 (0.38)", "r²SCAN, half a hole": "533.7 (1.27), 537.4 (0.91)", "LAK, whole hole": "533.4 (1.23), 537.5 (0.69), 542.3 (0.37)"}, "edge_eV": {"r²SCAN, whole hole": 531.65, "r²SCAN, half a hole": 531.45, "LAK, whole hole": 531.54}, "mean_energy_eV": {"r²SCAN, whole hole": 537.97, "r²SCAN, half a hole": 538.09, "LAK, whole hole": 537.91}}, "change_from_the_perfect_film_eV": {"edge": {"r²SCAN, whole hole": 0.03, "r²SCAN, half a hole": -0.03, "LAK, whole hole": -0.03}, "mean energy": {"r²SCAN, whole hole": -0.75, "r²SCAN, half a hole": -0.79, "LAK, whole hole": -0.77}}, "run_times": ["r²SCAN ground state, with core levels and field gradients, in VASP, 2 runs (167 to 168 atoms): 440 to 464 s each on 16 vCPUs (AMD EPYC, Intel Xeon).", "r²SCAN single point with a core hole, and its absorption at that density, in VASP, 2 runs (167 to 168 atoms): 2,263 to 2,444 s each on 16 vCPUs (AMD EPYC, Intel Xeon).", "r²SCAN single point with half a core hole, and its absorption at that density, in VASP, 2 runs (167 to 168 atoms): 1,468 to 1,938 s each on 16 vCPUs (Intel Xeon).", "LAK single point with a core hole, and its absorption at that density, in VASP, 2 runs (167 to 168 atoms): 1,660 to 2,246 s each on 16 vCPUs (AMD EPYC).", "LAK ground state, with core levels and field gradients, in VASP, 2 runs (167 to 168 atoms): 636 to 664 s each on 16 vCPUs (Intel Xeon)."]}